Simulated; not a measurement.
{"formula": "Mg6In2Al", "space_group": "C2/c", "property": "Bader charges", "method": {"name": "r²SCAN, with Bader's analysis of the density", "program": "our DFT code", "known_error": "In our tests on over 100 crystals, our DFT code's and VASP's mean charges of an element differed by 0.01 e in the median, and by about 0.3 e at most, in perchlorates, where our DFT code's match a calculation with all the electrons."}, "notes": ["A Bader charge is not an oxidation state: in a salt it's usually smaller, and in an alloy it also counts how the atoms share the space.", "Our own script averages the atoms' charges, and gives any maximum of the density on a bond between two like atoms of a non-metal or metalloid to those atoms.", "Electrons between the atoms, as in an electride, count as an atom's unless the density has a maximum there."], "caution": "The crystal's structure or ground state is in some doubt; see the notes after the results.", "values": {"mean_charges_e": {"Mg": 1.27, "In": -2.37, "Al": -2.88}, "mean_basin_volumes_Å3": {"Mg": 9.5, "In": 46.9, "Al": 47.9}}, "structure": {"cell": {"a": 14.194, "b": 10.656, "c": 5.376, "beta": 101.83}, "sites": [["Mg", "8f", 0.056, 0.1311, 0.023], ["Mg", "8f", 0.1067, 0.3802, 0.3093], ["Mg", "8f", 0.2179, 0.3742, 0.8631], ["In", "8f", 0.1677, 0.1246, 0.5791], ["Al", "4e", 0, 0.6224, 0.25]], "relaxed_in": "r²SCAN", "starting_structure": "a calculated one from the Alexandria database"}, "ground_state": {"method": "r²SCAN", "program": "our DFT code", "energy_above_hull_meV_per_atom": 74, "magnetic_order": "none"}, "notes_on_the_results": {"notes": ["The remaining notes are on the crystal's structure and ground state.", "Another structure of this formula, one from Alexandria in space group P-62m, lies 62 meV per atom below the crystal."]}, "run_times": {"this_property": ["Our DFT code, r²SCAN single point with Bader charges (18 atoms, 225 k-points): 30 s on 16 vCPUs (Intel Xeon)."]}}